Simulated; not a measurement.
{"formula": "NiRh5Zn6", "space_group": "Immm", "property": "plasma frequency and Fermi velocity", "method": {"name": "r²SCAN", "program": "The DFT code and BoltzTraP2 26.3.1", "known_error": "In our tests on 28 metals, its plasma frequencies missed the measured ones by 13% in the median and were mostly too high, most of all in the magnets Fe and FeSn, at 1.7 and 2.6 times the measured."}, "notes": ["BoltzTraP2 interpolated the bands from 1513 irreducible k-points. The sums over the Fermi surface are at 300 K, without spin–orbit coupling. The plasma frequency is Drude's, unscreened. All electrons are taken to have one mean free path λ, which isn't calculated. Correlations that make electrons heavier are left out."], "values": {"plasma_frequency_eV": 5.82, "rms_fermi_velocity_1e5_m_per_s": 6.35, "resistivity_times_mean_free_path_1e-16_ohm_m2": 9.85, "lowest_plasma_frequency_eV": 5.54, "highest_plasma_frequency_eV": 6.12, "resistivity_times_mean_free_path_along_best_axis_1e-16_ohm_m2": 9.11, "resistivity_times_mean_free_path_along_worst_axis_1e-16_ohm_m2": 11.0}, "structure": {"cell": {"a": 4.191, "b": 5.944, "c": 12.574}, "sites": [["Ni", "2a", 0, 0, 0], ["Rh", "2d", 0.5, 0, 0.5], ["Rh", "4i", 0, 0, 0.3335], ["Rh", "4j", 0.5, 0, 0.165], ["Zn", "4h", 0, 0.2542, 0.5], ["Zn", "8l", 0, 0.2476, 0.1651]], "relaxed_in": "r²SCAN", "starting_structure": "a calculated one from the Alexandria database"}, "ground_state": {"method": "r²SCAN", "program": "dft", "energy_above_hull_meV_per_atom": 0, "magnetic_order": "none"}, "notes_on_the_results": {"notes": ["The plasma frequency is 6.12 eV along a, 5.80 along b and 5.54 along c, with a root mean square of 5.82. On their own k-mesh, these sums have 0.42 states per eV and atom at the Fermi level.", "The resistivity times λ is 9.11 × 10⁻¹⁶ Ω m² along a, 9.66 along b and 11.0 along c, with a harmonic mean of 9.85."]}, "run_times": {"this_property": ["r²SCAN single point with band energies, 8 runs (12 atoms, 320 k-points): from 13 s (bands at 93 k-points) to 31 s (bands at 757 k-points) on 16 vCPUs (AMD EPYC), summing to 2.9 min.", "BoltzTraP2, band interpolation and Boltzmann transport, 4 runs (12 atoms, 9 bands): from 12 s (221 irreducible k-points) to 25 s (1,513 irreducible k-points) on 4 vCPUs (AMD EPYC), summing to 64 s.", "Together these used 50 vCPU-minutes."]}}